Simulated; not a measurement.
{"title": "Co-reactant's ligand exchange, on amorphous SiO₂ with 4.1 OH per nm²: first Si(OMe)₄ binds at O–H and loses OMe as MeOH; and in this step H₂O replaces the grafted group's OMe with OH, releasing MeOH", "sort": "co-reactant's ligand exchange", "process": "Steps of this sort occur in a co-reactant's half-cycle of atomic layer deposition. These molecules and this surface are one of many combinations that were calculated for comparison, and need not be a working process.", "equation": "O–Si(OMe)₃* + H₂O → O–Si(OH)(OMe)₂* + MeOH", "notation": "A star marks what is bound to the surface. The atoms before a grafted atom count the surface's hydrogens that its ligands have taken, and it may be bonded to more. OMe is methoxo.", "surface": "amorphous SiO₂ with 4.1 OH per nm², carrying the product of O–H* + Si(OMe)₄ → O–Si(OMe)₃* + MeOH. Its Si atom is bonded to one O of the face's own", "molecules": ["Si(OMe)₄, tetramethoxysilane", "H₂O, water", "MeOH, methanol"], "series": [{"series": "on several surfaces: first Si(OMe)₄ binds at X–H and loses OMe as MeOH; and in this step H₂O replaces the grafted group's OMe with OH, releasing MeOH", "what_changes": "the surface", "here": "amorphous SiO₂ with 4.1 OH per nm²"}, {"series": "on amorphous SiO₂ with 4.1 OH per nm²: first SiL₄ binds at O–H and loses L as HL; and in this step H₂O replaces the grafted group's L with OH, releasing HL", "what_changes": "the ligand L", "here": "OMe"}, {"series": "on amorphous SiO₂ with 4.1 OH per nm²: first a precursor of Si binds at O–H and loses OMe as MeOH; and in this step H₂O replaces the grafted group's OMe with OH, releasing MeOH", "what_changes": "the rest of the precursor", "here": "Si(OMe)₄"}], "method": {"slab": "The slab was cut from a glass that the learned potential PET-MAD-S 1.6 quenched from the melt, and that r²SCAN+rVV10 relaxed to zero stress. Its lower part is held, and the cut bonds there are capped with H or OH. That potential chose which silanols to condense, and annealed the top, and r²SCAN+rVV10 then chose among several forms. This is one patch of 1.5 nm² of one glass, whose sites differ from each other and from other patches'. It has strained small rings, and hollows about 5 Å deep. For this record DFT relaxed all but the 34 held atoms of the slab's 116 (Si₃₀C₃H₂₀O₆₃), in a periodic cell of 12.05 by 12.04 Å at 91° (1.45 nm²) that is 27.5 Å high.", "dft": "Plane-wave PAW DFT in our DFT code, with a cutoff of 540 eV (around which the plane waves fade out), the Γ point alone, Gaussian smearing of 0.01 eV and a dipole correction. Each gas is one molecule in a box, at the same cutoff. Structures were converged on r²SCAN+rVV10's own forces, to 0.03 eV/Å unless a doubt says otherwise, by our optimiser, in which a learned potential only chooses the next point. Each energy is then a single point with a search for lower electronic states, magnetic ones included. The values in HSE06-D3(BJ), rev-vdW-DF2, RPBE and ωB97M-V are such single points on r²SCAN+rVV10's structures, and not those methods' own minima or saddles. RPBE has no dispersion term, so can put a state that dispersion binds, as it does a large adsorbed molecule, far too high. The values on a finer k-mesh are single points on the same structures. VASP 6.6.1 repeated r²SCAN+rVV10's single points, with its own PAW datasets and a cutoff of 600 eV.", "search": "Paths were searched with the potential PET-MAD (PET-MAD-S 1.6, learned from r²SCAN without spin), with D3(BJ) added. From 6 choices of reacting atoms it relaxed 251 poses with the bonds half made, tried to climb from 33 of them to saddles, and drove the bonds from 20 other starts, and found 48 paths, repeats included. The choices were of these sorts: at the grafted Si, with the molecule's hydrogen going straight to the OMe; at the grafted Si, with the molecule's proton passed on by an OH bonded to one Si. A second learned potential made 177 further searches for saddles and relaxed 200 poses of the adsorbed gas. 7 of the lowest paths were then tried in DFT. The record gives one that runs downhill from the gas if there is one, and otherwise the lowest, preferring those without side reactions. Each saddle has a negative curvature in DFT, and was followed down on both sides. A lower path, or another reaction altogether, may exist. Any barrier between the gas and the path's start wasn't searched for in DFT.", "clusters": "A value “on a cluster” is the slab's in ωB97M-V, plus the named method's less ωB97M-V's on CH12O6Si2, which is cut from each structure around the reacting atoms, with H on its 6 cut bonds. A gas is its own cluster. Those runs are our DFT code's, all-electron and scalar-relativistic, with the functionals in x2c-TZVPPall with added diffuse functions, and with no counterpoise correction. CCSD(T) is on restricted Hartree–Fock orbitals, with a frozen core and frozen natural orbitals, in x2c-TZVPPall, and MP2 adds the step to x2c-QZVPPall with diffuse functions, without extrapolating. Whatever the cluster leaves out, such as most of a molecule's binding by dispersion, stays the hybrid's. As a test of the cut, the change from r²SCAN+rVV10 to ωB97M-V in the barrier differs by 0.02 eV between cluster and slab, or 2% of that value.", "zero_point_terms": "They are harmonic, from the vibrations of 15 atoms at and around the reacting bonds, with all the others held. Each is for r²SCAN+rVV10's own states, and needn't suit a method whose value is between others.", "warnings": "The optimiser's points go through the program's interface for dynamics, which can warn of a trajectory's energy whenever the search jumps to an unrelated structure. A real change of electronic state at a given structure shows against its single point, and is then listed as a doubt."}, "known_errors": ["This sort of step missed our check against measurements. Against 4 measured apparent activation energies, of silanes with silica's OH and of water with Al–CH₃, with zero-point terms added, r²SCAN+rVV10 was off by 0.27 eV on average (31% of their mean size), and too low in 2. On the same structures the error was 0.26 eV (30%) in HSE06-D3(BJ), 0.28 eV (33%) in rev-vdW-DF2, 0.48 eV (56%) in RPBE. Of 5 differences over 0.3 eV between those cases, r²SCAN+rVV10 had the right sign in 3, and was off by 0.45 eV (55%) on average. One reference was measured in supercritical CO₂, and one is our slope through two measured rates. No barrier of a metal precursor, or on a nitride, was checked. As a rough test of energies, one molecule's ligand exchanges in r²SCAN+rVV10 released this share of a whole cycle's measured heat, which includes the film's condensation: 72% for Al₂O₃.", "In 97 random steps of this kind, searched with one potential, a second search with twice the tries found a path more than 0.1 eV lower, or one with no barrier, in 16, where barriers averaged 0.9 eV. Three slower ones hadn't ended, and neither search can find a mechanism that wasn't among its routes.", "On our structures, mostly of non-metals, VASP's single points repeated 133 of r²SCAN+rVV10's barriers to 0.008 eV on average (1% of their mean size), and 159 reaction energies to 0.012 eV (1%). A finer k-mesh moved such values by under 0.01 eV on average (under 1%), and by 0.17 eV at most.", "Energies are electronic ones, extrapolated to no smearing, with no zero-point, thermal or entropy terms and no spin–orbit coupling. They hold for this slab and coverage, and the slab's size wasn't varied for this case."], "doubts": ["Some of these results are doubtful; see the notes after them."], "reacting_bonds": {"site_and_mechanism": "at the grafted Si, with the molecule's proton passed on by an OH bonded to one Si", "bonds_to_form": ["Si101–O117", "H118–O99", "H100–O113"], "bonds_to_break": ["O117–H118", "O99–H100", "Si101–O113"]}, "outcome": "One saddle was found on the path.", "values": [{"quantity": "barrier", "definition": "The energy of the saddle less that of the adsorbed complex. The path itself starts 0.94 eV above the latter, and no barrier between those two was calculated.", "eV": {"r²SCAN+rVV10": 0.98, "CCSD(T) on a cluster": 1.18, "HSE06-D3(BJ)": 1.09, "rev-vdW-DF2": 0.98, "RPBE": 1.31, "ωB97M-V": 1.14, "r²SCAN+rVV10 on a finer k-mesh": 0.98, "r²SCAN+rVV10 in VASP": 0.99}, "agreement": "The slab's 4 methods with dispersion span 0.16 eV, or 16% of r²SCAN+rVV10's value.", "zero_point_term_to_add_eV": {"r²SCAN+rVV10": -0.07}}, {"quantity": "saddle's energy from the gas", "definition": "The energy of the saddle less that of the reactants apart. It's negative where the saddle lies below the gas's level.", "eV": {"r²SCAN+rVV10": 0.46, "CCSD(T) on a cluster": 0.75, "HSE06-D3(BJ)": 0.63, "rev-vdW-DF2": 0.54, "RPBE": 1.17, "ωB97M-V": 0.69, "r²SCAN+rVV10 on a finer k-mesh": 0.46, "r²SCAN+rVV10 in VASP": 0.46}, "agreement": "The slab's 4 methods with dispersion agree on the sign, and span 0.23 eV, or 50% of r²SCAN+rVV10's value. RPBE, without dispersion, has the same sign as r²SCAN+rVV10.", "zero_point_term_to_add_eV": {"r²SCAN+rVV10": 0.03}}, {"quantity": "reverse barrier", "definition": "The energy of the saddle less that of the path's end.", "eV": {"r²SCAN+rVV10": 0.6, "CCSD(T) on a cluster": 0.8, "HSE06-D3(BJ)": 0.73, "rev-vdW-DF2": 0.6, "RPBE": 1.08, "ωB97M-V": 0.77, "r²SCAN+rVV10 on a finer k-mesh": 0.6, "r²SCAN+rVV10 in VASP": 0.6}, "agreement": "The slab's 4 methods with dispersion span 0.17 eV, or 28% of r²SCAN+rVV10's value.", "zero_point_term_to_add_eV": {"r²SCAN+rVV10": -0.07}}, {"quantity": "adsorption energy", "definition": "The energy of the adsorbed complex less that of the reactants apart. It's negative where the gas binds, before it reacts. Only places near the reacting sites were searched.", "eV": {"r²SCAN+rVV10": -0.51, "CCSD(T) on a cluster": -0.43, "HSE06-D3(BJ)": -0.46, "rev-vdW-DF2": -0.44, "RPBE": -0.14, "ωB97M-V": -0.45, "r²SCAN+rVV10 on a finer k-mesh": -0.51, "r²SCAN+rVV10 in VASP": -0.52}, "agreement": "The slab's 4 methods with dispersion agree on the sign, and span 0.07 eV, or 14% of r²SCAN+rVV10's value. RPBE, without dispersion, has the same sign as r²SCAN+rVV10.", "zero_point_term_to_add_eV": {"r²SCAN+rVV10": 0.1}}, {"quantity": "reaction energy", "definition": "The energy of the products apart less that of the reactants apart. It's negative where the step releases energy. The surface after was relaxed from this path's end, and may not be in its lowest form.", "eV": {"r²SCAN+rVV10": 0.23, "CCSD(T) on a cluster": 0.29, "HSE06-D3(BJ)": 0.22, "rev-vdW-DF2": 0.25, "RPBE": 0.06, "ωB97M-V": 0.27, "r²SCAN+rVV10 on a finer k-mesh": 0.23, "r²SCAN+rVV10 in VASP": 0.24}, "agreement": "The slab's 4 methods with dispersion agree on the sign, and span 0.05 eV, or 22% of r²SCAN+rVV10's value. RPBE, without dispersion, has the same sign as r²SCAN+rVV10.", "zero_point_term_to_add_eV": {"r²SCAN+rVV10": 0.05}}, {"quantity": "reaction energy to the lowest product found", "definition": "The same equation's energy, to the lowest product of a separate search over sites and conformers, which a learned potential proposed and DFT relaxed. No path to that product was calculated. This case's series take this value. Its route or site, before it relaxed: at the grafted Si, with the molecule's proton passed on by an OH bonded to one Si. In it O95 is bonded to H118 and Si72; Si101 is bonded to O117, O103, O92 and O108; O117 is bonded to H119 and Si101; H118 is bonded to O95.", "eV": {"r²SCAN+rVV10": -0.02, "HSE06-D3(BJ)": 0.01, "rev-vdW-DF2": 0.0, "RPBE": -0.19, "ωB97M-V": 0.05, "r²SCAN+rVV10 on a finer k-mesh": -0.02, "r²SCAN+rVV10 in VASP": -0.02}, "agreement": "The slab's 4 methods with dispersion lie on both sides of zero, and span 0.07 eV."}, {"quantity": "reaction energy before anything leaves", "definition": "The energy of the path's end less that of the reactants apart.", "eV": {"r²SCAN+rVV10": -0.14, "CCSD(T) on a cluster": -0.04, "HSE06-D3(BJ)": -0.1, "rev-vdW-DF2": -0.06, "RPBE": 0.09, "ωB97M-V": -0.08, "r²SCAN+rVV10 on a finer k-mesh": -0.14, "r²SCAN+rVV10 in VASP": -0.14}, "agreement": "The slab's 4 methods with dispersion agree on the sign, and span 0.08 eV, or 57% of r²SCAN+rVV10's value. RPBE, without dispersion, has the opposite sign to r²SCAN+rVV10.", "zero_point_term_to_add_eV": {"r²SCAN+rVV10": 0.1}}, {"quantity": "desorption energy of what leaves", "definition": "The energy of the products apart less that of the path's end. It includes the surface's relaxation afterwards, and no barrier to it was searched for.", "eV": {"r²SCAN+rVV10": 0.37, "CCSD(T) on a cluster": 0.34, "HSE06-D3(BJ)": 0.31, "rev-vdW-DF2": 0.31, "RPBE": -0.04, "ωB97M-V": 0.35, "r²SCAN+rVV10 on a finer k-mesh": 0.37, "r²SCAN+rVV10 in VASP": 0.37}, "agreement": "The slab's 4 methods with dispersion agree on the sign, and span 0.06 eV, or 16% of r²SCAN+rVV10's value. RPBE, without dispersion, has the opposite sign to r²SCAN+rVV10.", "zero_point_term_to_add_eV": {"r²SCAN+rVV10": -0.06}}], "rate_constants": {"about": "log₁₀ of rates in s⁻¹ over one saddle at one site, by harmonic transition-state theory. Each takes its method's energies, and r²SCAN+rVV10's quantum vibrations of the atoms that the zero-point terms cover, with those under 50 cm⁻¹ raised to that. The spread is that of the methods with dispersion. It isn't the whole error, since tunnelling, other paths, anharmonic motion and the other atoms' entropy are left out. None is given where a barrier is too low for the theory, or from a molecule that the method binds by under 3kT. They haven't been checked against measurements, and aren't rates of growth or etching.", "tables": [{"of": "From the gas over the saddle. It's for a free site and an ideal gas at 1 Torr, and holds while adsorbed molecules mostly desorb again. None is given where they would mostly fill the site.", "rates": [{"celsius": 100, "log10_per_second": {"r²SCAN+rVV10": -5.0, "CCSD(T) on a cluster": -9.0, "HSE06-D3(BJ)": -7.3, "rev-vdW-DF2": -6.1, "RPBE": -14.6, "ωB97M-V": -8.1}, "spread_in_decades": 4.0}, {"celsius": 200, "log10_per_second": {"r²SCAN+rVV10": -3.8, "CCSD(T) on a cluster": -6.9, "HSE06-D3(BJ)": -5.6, "rev-vdW-DF2": -4.6, "RPBE": -11.4, "ωB97M-V": -6.2}, "spread_in_decades": 3.1}, {"celsius": 300, "log10_per_second": {"r²SCAN+rVV10": -3.0, "CCSD(T) on a cluster": -5.6, "HSE06-D3(BJ)": -4.5, "rev-vdW-DF2": -3.7, "RPBE": -9.2, "ωB97M-V": -5.0}, "spread_in_decades": 2.6}, {"celsius": 400, "log10_per_second": {"r²SCAN+rVV10": -2.4, "CCSD(T) on a cluster": -4.6, "HSE06-D3(BJ)": -3.7, "rev-vdW-DF2": -3.0, "RPBE": -7.7, "ωB97M-V": -4.1}, "spread_in_decades": 2.2}]}, {"of": "From the adsorbed complex over the saddle. The molecule can desorb instead, so this doesn't rank gases by how readily they react.", "rates": [{"celsius": 100, "log10_per_second": {"r²SCAN+rVV10": -1.0, "CCSD(T) on a cluster": -3.7, "HSE06-D3(BJ)": -2.5, "rev-vdW-DF2": -1.1, "RPBE": null, "ωB97M-V": -3.2}, "spread_in_decades": 2.7}, {"celsius": 200, "log10_per_second": {"r²SCAN+rVV10": 1.5, "CCSD(T) on a cluster": -0.7, "HSE06-D3(BJ)": 0.3, "rev-vdW-DF2": 1.4, "RPBE": null, "ωB97M-V": -0.2}, "spread_in_decades": 2.2}, {"celsius": 300, "log10_per_second": {"r²SCAN+rVV10": 3.0, "CCSD(T) on a cluster": 1.3, "HSE06-D3(BJ)": 2.1, "rev-vdW-DF2": 3.0, "RPBE": null, "ωB97M-V": 1.6}, "spread_in_decades": 1.7}, {"celsius": 400, "log10_per_second": {"r²SCAN+rVV10": 4.2, "CCSD(T) on a cluster": 2.6, "HSE06-D3(BJ)": 3.3, "rev-vdW-DF2": 4.1, "RPBE": null, "ωB97M-V": 3.0}, "spread_in_decades": 1.6}]}, {"of": "Backwards from the path's end over the saddle. The molecule can desorb instead, so this doesn't rank gases by how readily they react.", "rates": [{"celsius": 100, "log10_per_second": {"r²SCAN+rVV10": 4.1, "CCSD(T) on a cluster": 1.5, "HSE06-D3(BJ)": 2.4, "rev-vdW-DF2": 4.1, "RPBE": null, "ωB97M-V": 1.9}, "spread_in_decades": 2.6}, {"celsius": 200, "log10_per_second": {"r²SCAN+rVV10": 5.5, "CCSD(T) on a cluster": 3.4, "HSE06-D3(BJ)": 4.1, "rev-vdW-DF2": 5.5, "RPBE": null, "ωB97M-V": 3.7}, "spread_in_decades": 2.1}, {"celsius": 300, "log10_per_second": {"r²SCAN+rVV10": 6.4, "CCSD(T) on a cluster": 4.7, "HSE06-D3(BJ)": 5.3, "rev-vdW-DF2": 6.4, "RPBE": null, "ωB97M-V": 4.9}, "spread_in_decades": 1.7}, {"celsius": 400, "log10_per_second": {"r²SCAN+rVV10": 7.0, "CCSD(T) on a cluster": 5.5, "HSE06-D3(BJ)": 6.1, "rev-vdW-DF2": 7.0, "RPBE": null, "ωB97M-V": 5.8}, "spread_in_decades": 1.5}]}]}, "states": {"about": "All of these are r²SCAN+rVV10's, unless a key names another method. An atom's number is its place in the cell, and a bonded neighbour is any atom within about 1.3 times the sum of the covalent radii, which at a saddle can be a mere contact. Energies count from the surface before the step, with any arriving gas far away. An imaginary wavenumber is from DFT's curvature along a direction that the optimiser's model gave, so its size is a lower limit. Stiff vibrations are the harmonic ones above 1300 cm⁻¹, of the atoms around the reacting bonds alone. A slab's gap and edges are those of the whole thin slab at its k-points, surface states and underside included, so they aren't the material's own. Where a molecule has no bound empty level, its LUMO is a state of its box. The dipole is the whole cell's, and is positive where its positive end is on top.", "in_order": [{"state": "the surface before the step", "is": "a minimum", "lengths_Å": {"H100–O113": 1.76, "O99–H100": 0.98, "Si101–O113": 1.64}, "stiff_vibrations_per_cm": [1479, 1499, 1504, 3025, 3103, 3133, 3440], "bonded_neighbours_Å": {"O99": "H100 0.98, Si79 1.62", "H100": "O99 0.98", "Si101": "O103 1.62, O108 1.62, O92 1.62, O113 1.64", "O113": "C112 1.44, Si101 1.64"}, "bader_charges_e": {"O99": -1.5, "H100": 0.67, "Si101": 3.33, "O113": -1.41}, "gap_eV": {"r²SCAN+rVV10": 5.71, "HSE06-D3(BJ)": 6.81}, "band_edges_from_the_vacuum_eV": {"r²SCAN+rVV10": {"highest_filled": -7.39, "lowest_empty": -1.68}, "HSE06-D3(BJ)": {"highest_filled": -8.25, "lowest_empty": -1.45}}, "dipole_e_Å": -0.3}, {"state": "the arriving gas", "is": "a molecule of H₂O", "lengths_Å": {"O117–H118": 0.96}, "stiff_vibrations_per_cm": [1642, 3811, 3913], "bonded_neighbours_Å": {"O117": "H118 0.96, H119 0.96", "H118": "O117 0.96"}, "bader_charges_e": {"O117": -1.13, "H118": 0.57}, "homo_lumo_gap_eV": {"r²SCAN+rVV10": 7.22, "HSE06-D3(BJ)": 7.97}}, {"state": "the adsorbed complex", "is": "a minimum off the path, the lowest that was found with the gas whole, which may lie at another site", "energy_eV": -0.51, "lengths_Å": {"O117–H118": 0.98, "O117–H100": 1.6, "H118–O113": 1.79}, "bonded_neighbours_Å": {"H100": "O99 1.00", "O113": "C112 1.43, Si101 1.63", "O117": "H119 0.96, H118 0.98", "H118": "O117 0.98"}, "bader_charges_e": {"H100": 0.66, "O113": -1.42, "O117": -1.2, "H118": 0.63, "sum over the atoms from the gas": 0.02}, "gap_eV": {"r²SCAN+rVV10": 5.69, "HSE06-D3(BJ)": 6.78}, "dipole_e_Å": -0.35}, {"state": "the path's start", "is": "a minimum", "energy_eV": 0.42, "lengths_Å": {"Si101–O117": 1.93, "H118–O99": 1.7, "H100–O113": 1.6, "O117–H118": 0.99, "O99–H100": 1.01, "Si101–O113": 1.73}}, {"state": "the saddle", "is": "a saddle", "energy_eV": 0.46, "lengths_Å": {"Si101–O117": 1.83, "H118–O99": 1.5, "H100–O113": 1.26, "O117–H118": 1.02, "O99–H100": 1.16, "Si101–O113": 1.82}, "angles_deg": {"H118–O117–Si101": 115, "O113–Si101–O117": 81, "O117–H118–O99": 154, "H100–O99–H118": 79, "O99–H100–O113": 160, "Si101–O113–H100": 109}, "imaginary_wavenumber_per_cm": 424, "bonded_neighbours_Å": {"O99": "H100 1.16, Si79 1.59", "H100": "O99 1.16, O113 1.26", "Si101": "O103 1.63, O108 1.65, O92 1.71, O113 1.82, O117 1.83", "O113": "H100 1.26, C112 1.43, Si101 1.82", "O117": "H119 0.99, H118 1.02, Si101 1.83", "H118": "O117 1.02"}, "bader_charges_e": {"O99": -1.53, "H100": 0.65, "Si101": 3.34, "O113": -1.32, "O117": -1.39, "H118": 0.67}, "gap_eV": {"r²SCAN+rVV10": 5.23, "HSE06-D3(BJ)": 6.28}, "dipole_e_Å": -0.13}, {"state": "the path's end", "is": "a minimum", "energy_eV": -0.14, "lengths_Å": {"Si101–O117": 1.64, "H118–O99": 0.99, "H100–O113": 0.97, "O117–H118": 1.66, "O99–H100": 1.92, "Si101–O113": 3.17}, "bonded_neighbours_Å": {"O99": "H118 0.99, Si79 1.60", "H100": "O113 0.97", "Si101": "O108 1.61, O103 1.61, O92 1.64, O117 1.64", "O113": "H100 0.97, C112 1.42", "O117": "H119 0.97, Si101 1.64", "H118": "O99 0.99"}, "bader_charges_e": {"O99": -1.51, "H100": 0.6, "Si101": 3.34, "O113": -1.16, "O117": -1.46, "H118": 0.67}, "gap_eV": {"r²SCAN+rVV10": 4.51, "HSE06-D3(BJ)": 5.65}, "dipole_e_Å": -0.4}, {"state": "the surface after the step", "is": "a minimum", "lengths_Å": {"Si101–O117": 1.63, "H118–O99": 0.98, "O117–H118": 1.69}, "stiff_vibrations_per_cm": [3416, 3607], "bonded_neighbours_Å": {"O99": "H118 0.98, Si79 1.60", "Si101": "O103 1.61, O108 1.61, O92 1.63, O117 1.63", "O117": "H119 0.97, Si101 1.63", "H118": "O99 0.98"}, "bader_charges_e": {"O99": -1.51, "Si101": 3.34, "O117": -1.47, "H118": 0.66}, "gap_eV": {"r²SCAN+rVV10": 5.58, "HSE06-D3(BJ)": 6.67}, "band_edges_from_the_vacuum_eV": {"r²SCAN+rVV10": {"highest_filled": -7.39, "lowest_empty": -1.81}, "HSE06-D3(BJ)": {"highest_filled": -8.27, "lowest_empty": -1.59}}, "dipole_e_Å": -0.41}, {"state": "the leaving gas", "is": "a molecule of CH₄O", "lengths_Å": {"H100–O113": 0.96}, "stiff_vibrations_per_cm": [1376, 1475, 1495, 1508, 2989, 3037, 3113, 3832], "bonded_neighbours_Å": {"H100": "O113 0.96", "O113": "H100 0.96, C112 1.42"}, "bader_charges_e": {"H100": 0.56, "O113": -1.11}, "homo_lumo_gap_eV": {"r²SCAN+rVV10": 6.43, "HSE06-D3(BJ)": 7.07}}]}, "structures": {"about": "Positions in Å of the reacting groups and the atoms that hold them, with the vacuum along +z. The slab is periodic in its plane, so two bonded atoms may be printed a cell apart. The minima and saddles are r²SCAN+rVV10's.", "the path's start": "Si79 11.25 6.55 14.91; O92 11.07 0.88 15.85; O99 11.34 5.33 15.96; H100 12.14 4.78 16.24; Si101 12.13 2.03 16.55; O103 12.49 1.25 17.93; O108 13.18 1.90 15.27; C112 12.82 3.97 18.39; O113 12.80 3.56 17.03; H114 11.84 3.90 18.86; H115 13.52 3.36 18.96; H116 13.15 5.02 18.42; O117 10.49 3.01 16.81; H118 10.54 3.97 16.57; H119 9.60 2.67 16.56", "the saddle": "Si79 11.27 6.53 14.94; O92 11.09 0.88 15.84; O99 11.41 5.32 15.97; H100 12.23 4.65 16.44; Si101 12.05 2.13 16.50; O103 12.44 1.41 17.91; O108 13.11 2.11 15.24; C112 12.73 4.09 18.46; O113 12.76 3.71 17.08; H114 11.72 4.01 18.87; H115 13.40 3.45 19.02; H116 13.07 5.13 18.52; O117 10.51 3.11 16.59; H118 10.62 4.10 16.32; H119 9.61 2.77 16.39", "the path's end": "Si79 11.27 6.56 14.92; O92 11.17 0.69 15.76; O99 11.71 5.45 15.99; H100 12.91 5.01 17.43; Si101 11.94 1.93 16.49; O103 12.49 1.39 17.91; O108 13.07 2.42 15.46; C112 12.59 4.40 19.25; O113 13.30 4.35 18.02; H114 11.52 4.25 19.11; H115 12.97 3.58 19.87; H116 12.76 5.34 19.78; O117 10.81 3.10 16.72; H118 11.25 4.60 16.15; H119 9.88 2.84 16.67"}, "notes_on_the_results": {"doubts": ["The path's start lies 0.94 eV above the adsorbed complex. No path up to it was converged, so a higher saddle may lie there. Or a much easier way may start from that complex."]}, "run_times": ["search for the lowest product with the learned potential PET-MAD and D3(BJ), 2 runs (119 to 122 atoms): 998 to 1,180 s each on 16 vCPUs (AMD EPYC).", "first guesses at the step's saddles with the learned potential PET-MAD and D3(BJ), 2 runs (119 to 122 atoms): 564 to 574 s each on 16 vCPUs (AMD EPYC, Intel Xeon).", "relaxations with a learned potential, and not DFT, 3 runs (113 to 119 atoms): 26 to 65 s each on one shared H100.", "checks of the proposed structures with the learned potential PET-MAD and D3(BJ), 3 runs (119 to 122 atoms): 87 to 242 s each on 8 vCPUs (AMD EPYC, Intel Xeon).", "r²SCAN+rVV10 relaxation in our DFT code, with the learned potential PET-MAD choosing the steps, 17 runs (101 to 119 atoms): 30 to 170 s each on 16 vCPUs (AMD EPYC, Intel Xeon).", "r²SCAN+rVV10 single point in our DFT code, with a search for lower electronic states, 22 runs (101 to 119 atoms): 40 to 190 s each on 16 vCPUs (AMD EPYC, AMD EPYC 9755, Intel Xeon, Intel Xeon 6975P-C).", "r²SCAN+rVV10 relaxation of a molecule in our DFT code, with the learned potential PET-MAD choosing the steps, 4 runs (3 to 21 atoms): 12 to 36 s each on 8 vCPUs (AMD EPYC).", "r²SCAN+rVV10 single point of a molecule in our DFT code, with a search for lower electronic states, 6 runs (3 to 21 atoms): 15 to 38 s each on 8 vCPUs (AMD EPYC, Intel Xeon).", "search for the step's paths with the learned potential PET-MAD and D3(BJ) (119 atoms): 5,409 s on 16 vCPUs (Intel Xeon).", "searches for saddles and their ends with a learned potential, and not DFT, 3 runs (119 atoms): 39 to 94 s each on one shared H100.", "r²SCAN+rVV10 search for saddles and their ends in our DFT code, with the learned potential PET-MAD choosing the steps, 2 runs (119 atoms): 173 to 2,096 s each on 16 vCPUs (AMD EPYC, Intel Xeon).", "rev-vdW-DF2 single point in our DFT code, with a search for lower electronic states, 2 runs (113 to 116 atoms): 58 to 61 s each on 16 vCPUs (AMD EPYC, Intel Xeon).", "RPBE single point in our DFT code, with a search for lower electronic states, 2 runs (113 to 116 atoms): 32 to 42 s each on 16 vCPUs (AMD EPYC).", "HSE06-D3(BJ) single point in our DFT code, with a search for lower electronic states, 2 runs (113 to 116 atoms): 16 to 31 s each on one H100.", "ωB97M-V single point in our DFT code, with a search for lower electronic states, 2 runs (113 to 116 atoms): 36 to 37 s each on one H100.", "rev-vdW-DF2 single point of a molecule in our DFT code, with a search for lower electronic states, 2 runs (3 to 6 atoms): 11 to 23 s each on 8 vCPUs (AMD EPYC, Intel Xeon).", "RPBE single point of a molecule in our DFT code, with a search for lower electronic states, 2 runs (3 to 6 atoms): 6 to 14 s each on 8 vCPUs (AMD EPYC, Intel Xeon).", "HSE06-D3(BJ) single point of a molecule in our DFT code, with a search for lower electronic states, 2 runs (3 to 6 atoms): 12 to 24 s each on 8 vCPUs (AMD EPYC, Intel Xeon).", "ωB97M-V single point of a molecule in our DFT code, with a search for lower electronic states, 2 runs (3 to 6 atoms): 34 to 50 s each on 8 vCPUs (AMD EPYC).", "rev-vdW-DF2 single points on 4 structures in our DFT code, with a search for lower electronic states (119 atoms): 233 s on 16 vCPUs (Intel Xeon).", "RPBE single points on 4 structures in our DFT code, with a search for lower electronic states (119 atoms): 138 s on 16 vCPUs (Intel Xeon).", "HSE06-D3(BJ) single points on 4 structures in our DFT code, with a search for lower electronic states (119 atoms): 62 s on one H100.", "ωB97M-V single points on 4 structures in our DFT code, with a search for lower electronic states (119 atoms): 138 s on one H100.", "r²SCAN+rVV10 single points on 4 structures in our DFT code, with a search for lower electronic states (119 atoms): 690 s on 16 vCPUs (Intel Xeon).", "r²SCAN+rVV10 force constants by finite differences in our DFT code, 5 runs (113 to 119 atoms): 352 to 906 s each on 16 vCPUs (AMD EPYC).", "r²SCAN+rVV10 force constants by finite differences in our DFT code, 2 runs (3 to 6 atoms): 35 to 142 s each on 8 vCPUs (AMD EPYC, Intel Xeon).", "single points of a molecule or a capped cluster in HSE06-D3(BJ), ωB97M-V, r²SCAN+rVV10, in a triple-zeta basis, in our DFT code, 7 runs (3 to 21 atoms): 4 to 13 s each on 8 vCPUs (AMD EPYC).", "CCSD(T) of a molecule or a capped cluster in a triple-zeta basis, with MP2 in a quadruple-zeta one, in our DFT code, 5 runs (15 to 21 atoms): 39 to 269 s each on 16 vCPUs (AMD EPYC, Intel Xeon, Intel Xeon 6975P-C).", "CCSD(T) of a molecule or a capped cluster in a triple-zeta basis, with MP2 in a quadruple-zeta one, in our DFT code, 2 runs (3 to 6 atoms): 4 to 11 s each on 8 vCPUs (AMD EPYC)."]}